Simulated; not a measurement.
{"formula": "YNb2Si2", "space_group": "I4/mmm", "property": "relaxed structure and formation energy", "method": {"name": "r²SCAN", "program": "dft", "known_error": "On alloys and other crystals with few anions or none in our tests, it missed measured formation enthalpies by 0.05 eV per atom and volumes by 1.5% on average. Its competing phases and elements may have used any of our builds. Put on one zero, their energies agreed within 0.13 meV per atom in nine of ten, but about one magnetic run in fifty ended in another state."}, "notes": ["A learned potential took the relaxation's first steps, and DFT finished it. No distortion of lower symmetry was looked for, except any that an order of spins or orbitals brings, so the crystal may be unstable against one.", "The hull is built from a list of measured and predicted phases of these elements, in the same method. Most of those were relaxed by a learned potential and then loosely by DFT, which in a few left the potential's cell as it was.", "In our tests the cohesive energies of 22 transition metals missed by 0.4 eV per atom on average, and a compound carries its elements' errors in proportion.", "The states at the Fermi level are averaged over about 0.1 eV.", "The formation energy is relative to hcp Y (ferromagnetic in r²SCAN, unlike the real metal; the moments lower that metal by about 40 meV per Y atom), bcc Nb and diamond Si.", "Our list of phases has no other structure of this formula, so none was compared."], "structure": {"cell": {"a": 4.02, "c": 11.657}, "sites": [["Y", "2a", 0, 0, 0], ["Nb", "4d", 0, 0.5, 0.25], ["Si", "4e", 0, 0, 0.398]], "relaxed_in": "r²SCAN", "before_relaxation": {"source": "a calculated one from the Open Quantum Materials Database", "space_group": "I4/mmm", "cell": {"a": 4.024, "c": 11.678}, "sites": [["Y", "2a", 0, 0, 0], ["Nb", "4d", 0, 0.5, 0.25], ["Si", "4e", 0, 0, 0.3983]]}}, "values": {"formation_energy_eV_per_atom": -0.738, "energy_above_hull_meV_per_atom": 61, "cohesive_energy_eV_per_atom": 6.0, "band_gap_eV": 0.0, "states_at_fermi_level_per_eV_per_atom": 0.33, "unenhanced_sommerfeld_coefficient_mJ_per_K2_per_mol_of_atoms": 0.77, "density_g_per_cm3": 5.83, "volume_Å3_per_atom": 18.84, "magnetic_order": "none", "dimensions_of_bonding": 3, "is_polar": false, "nearest_neighbours_Å": {"Si–Si": 2.38, "Nb–Si": 2.65, "Y–Si": 3.08}, "neighbours": {"Y": "8 Si at 3.08 Å and 8 Nb at 3.54 Å", "Nb": "4 Si at 2.65 Å, 4 Nb at 2.84 Å and 4 Y at 3.54 Å", "Si": "1 Si at 2.38 Å, 4 Nb at 2.65 Å and 4 Y at 3.08 Å"}, "lowest_mixture_of_other_formulas": [{"formula": "Y2Nb3Si4", "space_group": "P2_1/c", "share_of_atoms": 0.514, "formation_energy_eV_per_atom": -0.867, "structure_is_from": "Alexandria"}, {"formula": "YNbSi", "space_group": "P4/nmm", "share_of_atoms": 0.257, "formation_energy_eV_per_atom": -0.718, "structure_is_from": "OQMD"}, {"formula": "Nb5Si3", "space_group": "I4/mcm", "share_of_atoms": 0.229, "formation_energy_eV_per_atom": -0.738, "structure_is_from": "the Materials Project"}], "energy_above_that_mixture_meV_per_atom": 61}, "notes_on_the_results": {"notes": ["No lower state came from starting with parallel spins."]}, "run_times": {"relaxation_and_ground_state": ["The learned potential PET-MAD, first guess at the structure, which DFT may not use (5 atoms): 11 s on 4 vCPUs (AMD EPYC).", "r²SCAN single point, 5 runs (5 atoms): from 5 s (100 k-points, spin-polarised) to 7 s (864 k-points) on 4 vCPUs (AMD EPYC), summing to 30 s.", "r²SCAN relaxation (5 atoms, 400 k-points, 6 steps): 9 s on 4 vCPUs (AMD EPYC).", "r²SCAN single point with band energies (5 atoms, 512 k-points, bands at 187 k-points): 10 s on 4 vCPUs (AMD EPYC).", "Together these used 4.0 vCPU-minutes."]}}